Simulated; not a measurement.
{"formula": "Ba3Tm4O9", "space_group": "R32", "property": "electronic permittivity and Born charges", "method": {"name": "HSE06 perturbation theory, with the ions held, on the structure from r²SCAN", "program": "our DFT code", "known_error": "In our tests of HSE06 on 19 crystals without moments, the electronic permittivity was typically 2% from the measured one, and at worst 35% too low, but no tested crystal had 4f in the core."}, "notes": ["The indices and the reflectance, at normal incidence, hold well below the gap and above the vibrations, and the polarisability is by Clausius and Mossotti's relation. A single permittivity is a mean over directions, and the single index and the reflectance follow from the mean electronic permittivity. The principal indices are listed lowest first, and the birefringence is their spread.", "Tensors have x along a and y in the plane of a and b, and a Born tensor is that of the atom at its site's listed position, with a row for each direction of the field. An element's sites are numbered in the structure's order.", "The structure's stability wasn't tested in HSE06.", "The remaining notes are on the crystal's structure and ground state.", "A real form can lie above another if it is made at high pressure or temperature. DFT can also misrank two forms, as r²SCAN puts rutile above anatase, and hcp Co above bcc.", "Tm is calculated as trivalent, with its 4f electrons held in the core, so their moment and levels are left out. Its PAW file is pslibrary's, regenerated with an added f projector that was set by agreement with VASP.", "Tm's empty 4f level may really lie below the conduction band, and narrow the gap.", "The gap in r²SCAN is usually too narrow, unless a real 4f level lies inside it."], "structure": {"cell": {"a": 6.012, "c": 24.972}, "sites": [["Ba", "3a", 0, 0, 0], ["Ba", "6c", 0, 0, 0.418], ["Tm", "6c", 0, 0, 0.1571], ["Tm", "6c", 0, 0, 0.2819], ["O", "9d", 0.5519, 0, 0], ["O", "18f", 0.0129, 0.4593, 0.4438]], "relaxed_in": "r²SCAN", "starting_structure": "a measured one from the Crystallography Open Database"}, "values": {"electronic_permittivity": 3.7, "refractive_index": 1.92, "principal_refractive_indices": [1.914, 1.914, 1.943], "birefringence": 0.028, "reflectance_below_the_gap": 0.1, "electronic_polarisability_Å3_per_formula_unit": 29.5, "electronic_permittivity_tensor": [[3.66, 0, 0], [0, 3.66, 0], [0, 0, 3.77]], "born_charges_e": [{"site": "Ba1", "mean": 2.74, "tensor": [[2.92, 0, 0], [0, 2.92, 0], [0, 0, 2.37]]}, {"site": "Ba2", "mean": 2.67, "tensor": [[2.81, -0.01, 0], [0.01, 2.81, 0], [0, 0, 2.38]]}, {"site": "Tm1", "mean": 3.35, "tensor": [[3.11, 0.01, 0], [-0.01, 3.11, 0], [0, 0, 3.85]]}, {"site": "Tm2", "mean": 3.82, "tensor": [[3.62, -0.04, 0], [0.04, 3.62, 0], [0, 0, 4.21]]}, {"site": "O1", "mean": -2.59, "tensor": [[-2.12, 0, 0], [0, -3.04, -0.36], [0, -0.52, -2.6]]}, {"site": "O2", "mean": -2.44, "tensor": [[-2.61, -0.47, 0.48], [-0.47, -2.14, 0.15], [0.47, 0.07, -2.57]]}]}, "ground_state": {"method": "r²SCAN", "program": "our DFT code", "energy_above_hull_meV_per_atom": 10, "magnetic_order_without_4f_moments": "none"}, "notes_on_the_results": {"notes": ["The remaining notes are on the crystal's structure and ground state.", "The crystal's relaxation began in space group R3 with 16 atoms in the primitive cell, and ended within 0.03 Å of the higher symmetry of space group R32.", "The crystal lies 10 meV per atom above another structure of this formula, one from our own calculations in space group R3."]}, "run_times": {"this_property": ["Our DFT code, HSE06 single point (16 atoms, 16 k-points): 41 s on 16 vCPUs (AMD EPYC).", "Our DFT code, HSE06 DFPT permittivity and Born charges with their ground state (16 atoms, 16 k-points): 4.7 min on 16 vCPUs (AMD EPYC).", "Together these used 86 vCPU-minutes."]}}